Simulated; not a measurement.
{"formula": "Fe3P", "space_group": "I-4", "property": "relaxed structure and ground state", "method": {"name": "BLYP", "program": "dft", "in_general": "The crystal is relaxed with density functional theory in a plane-wave PAW code, using BLYP, a GGA functional, with spin. DFT starts from a learned potential's guess (PET-MAD or PET-OMat) where that lies near the starting structure, and from the starting structure too where the guess goes far. A few collinear magnetic orders are tried wherever a moment survives, and the relaxation keeps the starting symmetry unless such an order lowers it. All this is at 0 K, for perfectly ordered crystals, without zero-point energy, spin–orbit coupling, a Hubbard U or long-range dispersion forces."}, "values": {"volume_Å3_per_atom": 11.8, "density_g_per_cm3": 6.98, "formation_energy_eV_per_atom": -0.211, "band_gap_eV": 0.0, "magnetic_order": "ferromagnetic", "net_spin_moment_μB_per_formula_unit": 5.9, "largest_atomic_spin_moment_μB": 2.28}, "structure": {"cell": {"a": 9.217, "c": 4.445}, "sites": [["Fe", "8g", 0.0325, 0.1368, 0.2413], ["Fe", "8g", 0.0777, 0.6057, 0.0172], ["Fe", "8g", 0.1663, 0.72, 0.4892], ["P", "8g", 0.0476, 0.21, 0.7455]], "relaxed_in": "BLYP", "starting_structure": "a calculated one from the Materials Project", "before_relaxation": {"space_group": "I-4", "cell": {"a": 9.099, "c": 4.389}, "sites": [["Fe", "8g", 0.0269, 0.1384, 0.2481], ["Fe", "8g", 0.0817, 0.6032, 0.0112], ["Fe", "8g", 0.1709, 0.717, 0.4893], ["P", "8g", 0.0425, 0.2062, 0.7467]]}}, "notes_on_the_results": {"notes": ["Relaxed Fe₃P: space group I-4, 16 atoms in the primitive cell, 11.80 Å³ per atom, 6.98 g/cm³", "Neighbours: Fe1 has 4 P at 2.31 to 2.38 Å and 10 Fe at 2.51 to 2.94 Å. Fe2 has 2 P at 2.34 and 2.38 Å and 12 Fe at 2.42 to 2.93 Å. Fe3 has 3 P (1 at 2.28, 1 at 2.37 and 1 at 2.42 Å) and 10 Fe at 2.49 to 2.86 Å. P has 9 Fe at 2.28 to 2.42 Å.", "Formation energy: −0.211 eV per atom, from ferromagnetic bcc Fe (space group Im-3m) and black P (space group Cmce; measured enthalpies usually start from red P or else from white P, which lies higher).", "Magnetism: ferromagnetic, with a net moment of 5.90 μB per formula unit (μ₀M = 1.456 T). The moments within atomic spheres, whose radii are about 0.4 of each atom's shortest bond and so grow with it, are Fe1 1.68, Fe2 2.28, Fe3 2.04, P −0.08 μB.", "This is the lowest state found from 25 collinear starts. On the structure relaxed from parallel spins, rougher runs with fewer k-points give the states these energies in meV per Fe, by the share of pairs that are opposed: parallel, 0; none of Fe2–Fe2 at 2.42 Å, none of Fe2–Fe3 at 2.49 Å, none of Fe1–Fe3 at 2.51 Å, all at 2.59 Å and none of Fe2–Fe2 at 2.68 Å, +48; none of Fe2–Fe2 at 2.42 Å, all of Fe2–Fe3 at 2.49 Å, none of Fe1–Fe3 at 2.51 Å, none at 2.59 Å and none of Fe2–Fe2 at 2.68 Å, +80; all of Fe2–Fe2 at 2.42 Å, half of Fe2–Fe3 at 2.49 Å, none of Fe1–Fe3 at 2.51 Å, half at 2.59 Å and half of Fe2–Fe2 at 2.68 Å, +140. With each relaxed and with the full k-points, the best other state lies 37 meV per Fe higher. The list leaves out further states, from +83 up.", "Band gap (BLYP): none, so it is a metal. The density of states at the Fermi level, averaged over about 0.1 eV, is 0.88 per eV per atom. Its spin polarisation is 41%, in favour of the minority spin."]}, "run_times": {"this_calculation": ["BLYP single point, 13 runs (16 atoms): from 20 s (160 k-points, light settings) to 55 s (160 k-points, spin-polarised, light settings) on 4 vCPUs (AMD EPYC), summing to 7.5 min.", "BLYP single point, 14 runs (spin-polarised): from 9 s (16 atoms, 160 k-points, light settings) to 38 s (16 atoms, 648 k-points) on 16 vCPUs, summing to 4.0 min.", "BLYP relaxation, 3 runs (spin-polarised): from 46 s (16 atoms, 320 k-points, 6 steps) to 2.1 min (32 atoms, 108 k-points, 7 steps) on 16 vCPUs, summing to 4.0 min.", "BLYP single point, with its SCF unconverged (16 atoms, 160 k-points, spin-polarised, light settings): 5.5 min on 4 vCPUs (AMD EPYC).", "BLYP single point (16 atoms, 160 k-points, spin-polarised, light settings): 70 s on 16 vCPUs (AMD EPYC).", "BLYP single point with band energies (16 atoms, 648 k-points, bands at 166 k-points, spin-polarised): 78 s on 16 vCPUs (Intel Xeon).", "Together these used 3.6 vCPU-hours."]}}